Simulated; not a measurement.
{"formula": "CsNa5Te3", "space_group": "Cmcm", "property": "electric field gradients and quadrupole couplings", "method": {"name": "r²SCAN+rVV10", "program": "dft", "known_error": "In our tests on 74 crystals, 83 quadrupole couplings of various elements lay typically 10% from the measured ones, and within 25% four times in five, though small ones can be far off."}, "notes": ["The gradients are for atoms at rest. Vzz is the tensor's principal value of largest size. A coupling is the size of eQVzz/h, for the isotope's tabulated quadrupole moment Q (Stone, IAEA, INDC(NDS)-0833, 2021). A site's number counts its element's sites in the structure's order.", "Spin–orbit coupling is left out, which can move the gradients at and beside Te. In our tests it moved some heavy elements' by next to nothing, and Bi's in Bi₂Se₃ by over half.", "The remaining notes are on the crystal's structure and ground state.", "The gap in r²SCAN+rVV10 is typically 20 to 30% too narrow, by our tests.", "With spin–orbit coupling a gap in r²SCAN+rVV10 is usually too narrow, so it needn't be nearer the real one than the gap without."], "caution": "Some of these results are doubtful; see the notes after them.", "structure": {"cell": {"a": 4.979, "b": 16.585, "c": 14.546}, "sites": [["Cs", "4c", 0, 0.1772, 0.25], ["Na", "4a", 0, 0, 0], ["Na", "8f", 0, 0.1923, 0.5624], ["Na", "8f", 0, 0.4563, 0.1411], ["Te", "4c", 0, 0.9036, 0.25], ["Te", "8f", 0, 0.3752, 0.549]], "relaxed_in": "r²SCAN+rVV10", "starting_structure": "a calculated one from the Alexandria database"}, "values": {"sites": {"Cs": {"Vzz_1e21_V_per_m2": 4.61, "asymmetry": 0.4, "isotope": "133Cs", "quadrupole_coupling_size_MHz": 0.382, "highest_NQR_line_MHz": 0.081}, "Na1": {"Vzz_1e21_V_per_m2": 1.29, "asymmetry": 0.12, "Vzz_axis": "at 49° to its shortest bond (to Na)", "isotope": "23Na", "quadrupole_coupling_size_MHz": 3.24, "highest_NQR_line_MHz": 1.62}, "Na2": {"Vzz_1e21_V_per_m2": -0.44, "asymmetry": 0.04, "Vzz_axis": "at 13° to its shortest bond (to Te)", "isotope": "23Na", "quadrupole_coupling_size_MHz": 1.1, "highest_NQR_line_MHz": 0.549}, "Na3": {"Vzz_1e21_V_per_m2": -0.3, "asymmetry": 0.97, "isotope": "23Na", "quadrupole_coupling_size_MHz": 0.756, "highest_NQR_line_MHz": 0.434}, "Te1": {"Vzz_1e21_V_per_m2": 4.18, "asymmetry": 0.92}, "Te2": {"Vzz_1e21_V_per_m2": -3.33, "asymmetry": 0.35}}}, "ground_state": {"method": "r²SCAN+rVV10", "program": "dft", "energy_above_hull_meV_per_atom": 28, "magnetic_order": "none"}, "notes_on_the_results": {"notes": ["Where the asymmetry is near 1, Vzz's sign and axis say little."]}, "run_times": {"this_property": ["r²SCAN+rVV10 single point with electric field gradients (18 atoms, 80 k-points): 22 s on 16 vCPUs (Intel Xeon)."]}}